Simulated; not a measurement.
{"formula": "InAlCl4", "space_group": "Pnma", "property": "lattice thermal conductivity", "of": {"temperature_K": 300}, "method": {"name": "harmonic phonons by finite displacements in r²SCAN+rVV10", "program": "Our DFT code for the forces and phonopy 4.13 for the interpolation, with our own scripts for the force constants and sums", "known_error": "In our tests of r²SCAN, 11 of 136 crystals with a measured structure had an imaginary mode, and in 7 crystals whose lowest mode was at 20i to 73i cm⁻¹, VASP's lay within 9 cm⁻¹ of it."}, "notes": ["Wavevectors q are in the reciprocal axes of the conventional cell.", "The remaining notes are on the crystal's structure and ground state.", "The gap of a halide in r²SCAN+rVV10 is typically 25 to 35% too narrow, by our tests."], "caution": "The crystal's structure or ground state is in some doubt; see the notes after the results.", "values": {"conductivity_W_per_m_K": null}, "structure": {"cell": {"a": 10.509, "b": 6.948, "c": 9.265}, "sites": [["In", "4c", 0.2013, 0.25, 0.2249], ["Al", "4c", 0.0667, 0.25, 0.6874], ["Cl", "4c", 0.2406, 0.25, 0.566], ["Cl", "4c", 0.4014, 0.25, 0.9473], ["Cl", "8d", 0.0667, 0.0011, 0.8247]], "relaxed_in": "r²SCAN+rVV10", "starting_structure": "a measured one from the Crystallography Open Database"}, "ground_state": {"method": "r²SCAN+rVV10", "program": "our DFT code", "energy_above_hull_meV_per_atom": 0, "magnetic_order": "none"}, "notes_on_the_results": {"notes": ["No conductivity was calculated, since the Boltzmann equation needs every phonon to be real.", "There are imaginary modes at 4 of the 8 wavevectors that were calculated. The lowest calculated mode is 14i cm⁻¹ at q = (1/2, 0, 1/2). It has 59% of its kinetic energy on In and 41% on Cl, and moves the atoms mostly along b. In moves furthest. So the crystal would probably distort at 0 K, unless zero-point motion prevents it. Heat can make such a structure stable, which harmonic phonons can't show.", "The remaining notes are on the crystal's structure and ground state.", "Its volume ends 5% smaller than in the measured structure from which it began, which is beyond the usual error."]}, "run_times": {"this_property": ["Our DFT code, r²SCAN+rVV10 single point (24 atoms, 16 k-points): 20 s on 4 vCPUs (AMD EPYC).", "Our DFT code, r²SCAN+rVV10 single point, 93 runs: from 8 s (24 atoms, 16 k-points) to 27 s (48 atoms, 8 k-points) on 16 vCPUs (AMD EPYC), summing to 27 min.", "Our DFT code, r²SCAN DFPT permittivity and Born charges with their ground state (24 atoms, 16 k-points, further k-points of its own for the field's response): 33 s on 16 vCPUs (AMD EPYC).", "phonopy, phonon spectrum and thermal properties from given force constants (24 atoms): 4 s on 4 vCPUs (AMD EPYC).", "phonopy, phonon density of states from given force constants (24 atoms): 2 s on 4 vCPUs (AMD EPYC).", "Together these used 7.3 vCPU-hours."]}}